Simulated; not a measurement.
{"material": "amorphous Ga₀.₉Sn₀.₁O₁.₅₅ on GaN", "family": "amorphous insulators on GaN and silicon carbide", "design": {"channel": "GaN", "host": "Ga", "guest": "Sn", "share": 0.1, "nitrogen": 0}, "what": "one periodic stack of amorphous Ga₀.₉Sn₀.₁O₁.₅₅ and GaN(0001), with two interfaces", "formula": "Ga166Sn5H18N120O88", "method": "Quenched from the melt with the learned potential PET-MAD, and partly relaxed in r²SCAN with the channel's inner planes held. The barriers use this stack's line-up, HSE06 edges for the channel, and dielectric-dependent PBE0 edges for the vibrating glass. The channel is two mirrored halves, whose backs are capped with hydrogen and face each other across a gap.", "check_against_measurements": {"summary": "Barriers for holes were compared with 18 photoemission values from three groups, mostly of simple oxides on GaN. A change of insulator within one group's values was 0.63 eV off, against 1.03 eV for predicting no change, but among the metal oxides alone it was hardly better than predicting no change. Barriers for electrons failed the same check (1.6 eV off, no better than no change), and oxynitrides, the interface's own dipole and the other properties are unchecked.", "properties": {"barrier for holes": {"bar": "missed, with an error in a change of 0.63 eV, where 0.5 was allowed and predicting no change gives 1.03", "least_change_taken_as_resolved": "0.65 eV"}}, "failed": {"barrier for electrons": "an error in a change of 1.63 eV, against a bar of 0.50 and 1.60 for predicting no change"}}, "known_limit": "Against 12 measured cases on GaN and SiC, ten of this method's conduction edges were within about 0.8 eV, as often high as low. MgO's was about 3 eV too low, and that of an oxide of Al and Ti 1.5 eV too high. So a change in the barrier for electrons between insulators was no better than predicting none.", "caveats": ["By our own rule, a cell is partly crystallised if its cations' strongest Bragg peak is over half a perfect crystal's. Glassy ones have 0.15 to 0.4 of it, and some lie between.", "The hybrid's gaps of these glasses can miss those of real films by about 2 eV either way. Silica's is 9.9 eV against a measured 8.9 (Afanas'ev and Stesmans, 2000), and MgO's barriers on GaN are 2.3 eV for holes and 0.1 for electrons, against a measured 1.2 and 2.8 (Supardan and colleagues, 2019)."], "against_photoemission": "This very pair wasn't compared. In the check's Ga₂O₃ on GaN, the insulator's conduction edge over the channel's valence edge is 0.38 eV below one group's measured value, and the barrier for holes is within 0.1 eV of one group's measured value. This design may miss by another amount.", "quench_ps": 13.8, "partly_crystallised": false, "strongest_bragg_peak_of_the_cations": 0.222, "barriers_ev": {"electrons": 0.19, "holes": 0.994}, "r2scan_gap_at_one_k_point_ev": 1.993, "largest_force_left_ev_angstrom": 0.17, "structure_from_learned_potential": {"lattice_angstrom": [[9.567, 5.524, 0.0], [-9.567, 5.524, 0.0], [0.0, 0.0, 47.629]], "sites_fractional": [["Ga", 0.0027, 0.4996, 0.5899], ["Ga", 0.171, 0.8364, 0.5877], ["Ga", 0.9973, 0.9939, 0.5891], ["Ga", 0.1703, 0.3326, 0.5899], ["Ga", 0.3377, 0.6671, 0.5893], ["Ga", 0.3364, 0.1655, 0.5892], ["Ga", 0.5006, 0.4958, 0.5882], ["Ga", 0.6663, 0.8327, 0.5861], ["Ga", 0.5027, 0.0029, 0.5907], ["Ga", 0.6708, 0.3296, 0.5911], ["Ga", 0.8369, 0.6601, 0.5897], ["Ga", 0.8348, 0.1632, 0.5895], ["N", 0.1699, 0.6669, 0.5763], ["N", 0.3378, 0.0018, 0.5751], ["N", 0.166, 0.163, 0.5768], ["N", 0.3359, 0.4997, 0.5751], ["N", 0.4988, 0.835, 0.5754], ["N", 0.5053, 0.3319, 0.576], ["N", 0.67, 0.664, 0.5763], ["N", 0.8351, 0.9983, 0.5748], ["N", 0.6696, 0.1653, 0.576], ["N", 0.835, 0.495, 0.5758], ["N", 0.9994, 0.8294, 0.5753], ["N", 0.0024, 0.3317, 0.5766], ["Ga", 0.167, 0.6664, 0.5349], ["Ga", 0.3345, 0.0006, 0.5346], ["Ga", 0.1666, 0.1662, 0.5351], ["Ga", 0.3334, 0.5, 0.5345], ["Ga", 0.4988, 0.834, 0.5346], ["Ga", 0.5013, 0.3329, 0.5349], ["Ga", 0.6675, 0.6658, 0.5347], ["Ga", 0.8342, 0.0007, 0.5342], ["Ga", 0.6668, 0.1665, 0.5352], ["Ga", 0.8332, 0.4988, 0.535], ["Ga", 0.9996, 0.8327, 0.5346], ["Ga", 0.0002, 0.333, 0.5353], ["N", 0.0, 0.5, 0.5211], ["N", 0.1667, 0.8333, 0.5211], ["N", 0.0, 0.0, 0.5211], ["N", 0.1667, 0.3333, 0.5211], ["N", 0.3333, 0.6667, 0.5211], ["N", 0.3333, 0.1667, 0.5211], ["N", 0.5, 0.5, 0.5211], ["N", 0.6667, 0.8333, 0.5211], ["N", 0.5, 0.0, 0.5211], ["N", 0.6667, 0.3333, 0.5211], ["N", 0.8333, 0.6667, 0.5211], ["N", 0.8333, 0.1667, 0.5211], ["Ga", 0.0, 0.5, 0.48], ["Ga", 0.1667, 0.8333, 0.48], ["Ga", 0.0, 0.0, 0.48], ["Ga", 0.1667, 0.3333, 0.48], ["Ga", 0.3333, 0.6667, 0.48], ["Ga", 0.3333, 0.1667, 0.48], ["Ga", 0.5, 0.5, 0.48], ["Ga", 0.6667, 0.8333, 0.48], ["Ga", 0.5, 0.0, 0.48], ["Ga", 0.6667, 0.3333, 0.48], ["Ga", 0.8333, 0.6667, 0.48], ["Ga", 0.8333, 0.1667, 0.48], ["N", 0.1667, 0.6667, 0.4666], ["N", 0.3333, 1.0, 0.4666], ["N", 0.1667, 0.1667, 0.4666], ["N", 0.3333, 0.5, 0.4666], ["N", 0.5, 0.8333, 0.4666], ["N", 0.5, 0.3333, 0.4666], ["N", 0.6667, 0.6667, 0.4666], ["N", 0.8333, 1.0, 0.4666], ["N", 0.6667, 0.1667, 0.4666], ["N", 0.8333, 0.5, 0.4666], ["N", 0.0, 0.8333, 0.4666], ["N", 1.0, 0.3333, 0.4666], ["Ga", 0.1667, 0.6667, 0.4255], ["Ga", 0.3333, 1.0, 0.4255], ["Ga", 0.1667, 0.1667, 0.4255], ["Ga", 0.3333, 0.5, 0.4255], ["Ga", 0.5, 0.8333, 0.4255], ["Ga", 0.5, 0.3333, 0.4255], ["Ga", 0.6667, 0.6667, 0.4255], ["Ga", 0.8333, 1.0, 0.4255], ["Ga", 0.6667, 0.1667, 0.4255], ["Ga", 0.8333, 0.5, 0.4255], ["Ga", 0.0, 0.8333, 0.4255], ["Ga", 1.0, 0.3333, 0.4255], ["N", 0.0, 0.5, 0.4121], ["N", 0.1667, 0.8333, 0.4121], ["N", 0.0, 0.0, 0.4121], ["N", 0.1667, 0.3333, 0.4121], ["N", 0.3333, 0.6667, 0.4121], ["N", 0.3333, 0.1667, 0.4121], ["N", 0.5, 0.5, 0.4121], ["N", 0.6667, 0.8333, 0.4121], ["N", 0.5, 0.0, 0.4121], ["N", 0.6667, 0.3333, 0.4121], ["N", 0.8333, 0.6667, 0.4121], ["N", 0.8333, 0.1667, 0.4121], ["Ga", 0.0, 0.5, 0.371], ["Ga", 0.1667, 0.8333, 0.371], ["Ga", 0.0, 0.0, 0.371], ["Ga", 0.1667, 0.3333, 0.371], ["Ga", 0.3333, 0.6667, 0.371], ["Ga", 0.3333, 0.1667, 0.371], ["Ga", 0.5, 0.5, 0.371], ["Ga", 0.6667, 0.8333, 0.371], ["Ga", 0.5, 0.0, 0.371], ["Ga", 0.6667, 0.3333, 0.371], ["Ga", 0.8333, 0.6667, 0.371], ["Ga", 0.8333, 0.1667, 0.371], ["N", 0.1667, 0.6667, 0.3575], ["N", 0.3333, 1.0, 0.3575], ["N", 0.1667, 0.1667, 0.3575], ["N", 0.3333, 0.5, 0.3575], ["N", 0.5, 0.8333, 0.3575], ["N", 0.5, 0.3333, 0.3575], ["N", 0.6667, 0.6667, 0.3575], ["N", 0.8333, 1.0, 0.3575], ["N", 0.6667, 0.1667, 0.3575], ["N", 0.8333, 0.5, 0.3575], ["N", 0.0, 0.8333, 0.3575], ["N", 1.0, 0.3333, 0.3575], ["H", 0.3333, 1.0, 0.3361], ["H", 0.1667, 0.1667, 0.3361], ["H", 0.3333, 0.5, 0.3361], ["H", 0.5, 0.8333, 0.3361], ["H", 0.6667, 0.6667, 0.3361], ["H", 0.6667, 0.1667, 0.3361], ["H", 0.8333, 0.5, 0.3361], ["H", 0.0, 0.8333, 0.3361], ["H", 1.0, 0.3333, 0.3361], ["Ga", 0.9914, 0.4947, 0.998], ["Ga", 0.169, 0.8322, 0.0005], ["Ga", 0.9965, 0.9934, 0.0018], ["Ga", 0.163, 0.3271, 0.9987], ["Ga", 0.3309, 0.6638, 0.9997], ["Ga", 0.3284, 0.1594, 0.9999], ["Ga", 0.4984, 0.4974, 0.999], ["Ga", 0.6615, 0.8274, 0.0011], ["Ga", 0.5027, 0.9992, 0.0018], ["Ga", 0.6619, 0.3309, 0.9983], ["Ga", 0.8331, 0.6646, 0.9989], ["Ga", 0.8312, 0.1643, 0.0005], ["N", 0.1622, 0.6606, 0.0123], ["N", 0.3347, 0.9982, 0.0142], ["N", 0.1629, 0.162, 0.014], ["N", 0.3309, 0.4965, 0.0122], ["N", 0.4967, 0.8278, 0.0145], ["N", 0.4947, 0.3297, 0.0125], ["N", 0.6654, 0.6621, 0.0131], ["N", 0.8292, 0.9955, 0.0137], ["N", 0.6669, 0.1686, 0.0138], ["N", 0.8275, 0.4974, 0.0132], ["N", 0.9998, 0.8273, 0.0139], ["N", 0.9992, 0.3324, 0.0126], ["Ga", 0.1658, 0.6654, 0.0538], ["Ga", 0.3335, 0.0001, 0.0548], ["Ga", 0.1666, 0.1666, 0.0545], ["Ga", 0.3331, 0.4995, 0.0538], ["Ga", 0.4995, 0.8323, 0.0549], ["Ga", 0.4998, 0.3329, 0.0538], ["Ga", 0.6669, 0.6657, 0.0542], ["Ga", 0.8328, 0.9997, 0.0547], ["Ga", 0.667, 0.1678, 0.0545], ["Ga", 0.8326, 0.4997, 0.0539], ["Ga", 0.9999, 0.8319, 0.0546], ["Ga", 0.0004, 0.3339, 0.0538], ["N", 0.0, 0.5, 0.068], ["N", 0.1667, 0.8333, 0.068], ["N", 0.0, 0.0, 0.068], ["N", 0.1667, 0.3333, 0.068], ["N", 0.3333, 0.6667, 0.068], ["N", 0.3333, 0.1667, 0.068], ["N", 0.5, 0.5, 0.068], ["N", 0.6667, 0.8333, 0.068], ["N", 0.5, 0.0, 0.068], ["N", 0.6667, 0.3333, 0.068], ["N", 0.8333, 0.6667, 0.068], ["N", 0.8333, 0.1667, 0.068], ["Ga", 0.0, 0.5, 0.1091], ["Ga", 0.1667, 0.8333, 0.1091], ["Ga", 0.0, 0.0, 0.1091], ["Ga", 0.1667, 0.3333, 0.1091], ["Ga", 0.3333, 0.6667, 0.1091], ["Ga", 0.3333, 0.1667, 0.1091], ["Ga", 0.5, 0.5, 0.1091], ["Ga", 0.6667, 0.8333, 0.1091], ["Ga", 0.5, 0.0, 0.1091], ["Ga", 0.6667, 0.3333, 0.1091], ["Ga", 0.8333, 0.6667, 0.1091], ["Ga", 0.8333, 0.1667, 0.1091], ["N", 0.1667, 0.6667, 0.1225], ["N", 0.3333, 1.0, 0.1225], ["N", 0.1667, 0.1667, 0.1225], ["N", 0.3333, 0.5, 0.1225], ["N", 0.5, 0.8333, 0.1225], ["N", 0.5, 0.3333, 0.1225], ["N", 0.6667, 0.6667, 0.1225], ["N", 0.8333, 1.0, 0.1225], ["N", 0.6667, 0.1667, 0.1225], ["N", 0.8333, 0.5, 0.1225], ["N", 0.0, 0.8333, 0.1225], ["N", 1.0, 0.3333, 0.1225], ["Ga", 0.1667, 0.6667, 0.1636], ["Ga", 0.3333, 1.0, 0.1636], ["Ga", 0.1667, 0.1667, 0.1636], ["Ga", 0.3333, 0.5, 0.1636], ["Ga", 0.5, 0.8333, 0.1636], ["Ga", 0.5, 0.3333, 0.1636], ["Ga", 0.6667, 0.6667, 0.1636], ["Ga", 0.8333, 1.0, 0.1636], ["Ga", 0.6667, 0.1667, 0.1636], ["Ga", 0.8333, 0.5, 0.1636], ["Ga", 0.0, 0.8333, 0.1636], ["Ga", 1.0, 0.3333, 0.1636], ["N", 0.0, 0.5, 0.177], ["N", 0.1667, 0.8333, 0.177], ["N", 0.0, 0.0, 0.177], ["N", 0.1667, 0.3333, 0.177], ["N", 0.3333, 0.6667, 0.177], ["N", 0.3333, 0.1667, 0.177], ["N", 0.5, 0.5, 0.177], ["N", 0.6667, 0.8333, 0.177], ["N", 0.5, 0.0, 0.177], ["N", 0.6667, 0.3333, 0.177], ["N", 0.8333, 0.6667, 0.177], ["N", 0.8333, 0.1667, 0.177], ["Ga", 0.0, 0.5, 0.2181], ["Ga", 0.1667, 0.8333, 0.2181], ["Ga", 0.0, 0.0, 0.2181], ["Ga", 0.1667, 0.3333, 0.2181], ["Ga", 0.3333, 0.6667, 0.2181], ["Ga", 0.3333, 0.1667, 0.2181], ["Ga", 0.5, 0.5, 0.2181], ["Ga", 0.6667, 0.8333, 0.2181], ["Ga", 0.5, 0.0, 0.2181], ["Ga", 0.6667, 0.3333, 0.2181], ["Ga", 0.8333, 0.6667, 0.2181], ["Ga", 0.8333, 0.1667, 0.2181], ["N", 0.1667, 0.6667, 0.2316], ["N", 0.3333, 1.0, 0.2316], ["N", 0.1667, 0.1667, 0.2316], ["N", 0.3333, 0.5, 0.2316], ["N", 0.5, 0.8333, 0.2316], ["N", 0.5, 0.3333, 0.2316], ["N", 0.6667, 0.6667, 0.2316], ["N", 0.8333, 1.0, 0.2316], ["N", 0.6667, 0.1667, 0.2316], ["N", 0.8333, 0.5, 0.2316], ["N", 0.0, 0.8333, 0.2316], ["N", 1.0, 0.3333, 0.2316], ["H", 0.3333, 1.0, 0.253], ["H", 0.1667, 0.1667, 0.253], ["H", 0.3333, 0.5, 0.253], ["H", 0.5, 0.8333, 0.253], ["H", 0.6667, 0.6667, 0.253], ["H", 0.6667, 0.1667, 0.253], ["H", 0.8333, 0.5, 0.253], ["H", 0.0, 0.8333, 0.253], ["H", 1.0, 0.3333, 0.253], ["Ga", 0.1034, 0.6182, 0.8487], ["O", 0.0584, 0.2177, 0.8141], ["O", 0.7841, 0.4731, 0.9176], ["O", 0.801, 0.5391, 0.6839], ["Sn", 0.6887, 0.1814, 0.7604], ["Ga", 0.59, 0.8516, 0.7921], ["O", 0.3464, 0.9449, 0.9116], ["O", 0.4768, 0.8046, 0.7603], ["Ga", 0.8693, 0.0442, 0.721], ["O", 0.8274, 0.9843, 0.924], ["Ga", 0.6479, 0.6553, 0.8752], ["O", 0.6507, 0.6632, 0.9147], ["Ga", 0.2886, 0.2736, 0.94], ["O", 0.2318, 0.9566, 0.7678], ["O", 0.0226, 0.2309, 0.7142], ["O", 0.4671, 0.6955, 0.8138], ["O", 0.8504, 0.3251, 0.6719], ["O", 0.5323, 0.1287, 0.6823], ["O", 0.9963, 0.7995, 0.6801], ["O", 0.9708, 0.3133, 0.9211], ["Ga", 0.0059, 0.82, 0.642], ["Ga", 0.6114, 0.4396, 0.934], ["Ga", 0.2412, 0.1059, 0.7486], ["Ga", 0.8163, 0.8267, 0.9417], ["Sn", 0.8129, 0.4615, 0.8093], ["O", 0.8458, 0.6694, 0.7327], ["O", 0.492, 0.0505, 0.741], ["O", 0.6671, 0.1361, 0.9177], ["O", 0.16, 0.3054, 0.9602], ["O", 0.0549, 0.4643, 0.8717], ["O", 0.496, 0.4982, 0.9589], ["O", 0.2201, 0.7865, 0.8626], ["O", 0.7241, 0.0767, 0.7288], ["O", 0.412, 0.5794, 0.6808], ["O", 0.3529, 0.1796, 0.6278], ["Ga", 0.0301, 0.4543, 0.7613], ["O", 0.1741, 0.2799, 0.865], ["O", 0.3424, 0.683, 0.9601], ["Ga", 0.2882, 0.6227, 0.7989], ["O", 0.1959, 0.8527, 0.9618], ["Ga", 0.5226, 0.2579, 0.7054], ["O", 0.1825, 0.2254, 0.7625], ["O", 0.8726, 0.6459, 0.6279], ["O", 0.6667, 0.304, 0.787], ["O", 0.1137, 0.0023, 0.721], ["O", 0.2132, 0.5005, 0.7678], ["Ga", 0.1383, 0.9792, 0.9428], ["O", 0.5026, 0.0353, 0.629], ["O", 0.682, 0.3232, 0.7287], ["O", 0.3451, 0.6528, 0.6289], ["O", 0.1329, 0.1284, 0.9209], ["Ga", 0.5656, 0.5851, 0.8068], ["O", 0.9678, 0.5635, 0.7787], ["O", 0.3826, 0.2547, 0.7281], ["O", 0.945, 0.4826, 0.9606], ["O", 0.7054, 0.3296, 0.6296], ["O", 0.958, 0.634, 0.8335], ["Ga", 0.1708, 0.8095, 0.8965], ["O", 0.7164, 0.5701, 0.8182], ["O", 0.9795, 0.471, 0.7252], ["O", 0.5151, 0.8457, 0.918], ["O", 0.6799, 0.0164, 0.6725], ["Ga", 0.537, 0.7308, 0.7311], ["O", 0.049, 0.9495, 0.8409], ["O", 0.1766, 0.8813, 0.6252], ["O", 0.9834, 0.9636, 0.9635], ["Sn", 0.5265, 0.662, 0.6481], ["O", 0.6733, 0.7454, 0.782], ["Ga", 0.9481, 0.6222, 0.9358], ["Ga", 0.1775, 0.4993, 0.6434], ["Ga", 0.3472, 0.8785, 0.7547], ["O", 0.4689, 0.8098, 0.7054], ["Ga", 0.0288, 0.3343, 0.8422], ["O", 0.817, 0.1307, 0.6278], ["O", 0.5168, 0.9822, 0.964], ["O", 0.6784, 0.0395, 0.7993], ["Ga", 0.1235, 0.1214, 0.691], ["Ga", 0.3403, 0.0105, 0.6482], ["O", 0.5761, 0.0323, 0.8577], ["Ga", 0.0047, 0.1678, 0.7781], ["Ga", 0.8286, 0.4983, 0.7205], ["O", 0.4201, 0.4296, 0.7944], ["O", 0.1952, 0.3527, 0.6285], ["O", 0.9291, 0.0126, 0.6849], ["O", 0.9099, 0.2672, 0.7691], ["Ga", 0.5689, 0.0072, 0.7041], ["O", 0.7198, 0.7555, 0.6671], ["O", 0.4326, 0.3478, 0.9133], ["Sn", 0.4766, 0.6537, 0.9346], ["Ga", 0.9021, 0.775, 0.8305], ["Ga", 0.8303, 0.8007, 0.7591], ["O", 0.0213, 0.5051, 0.6289], ["O", 0.1153, 0.6411, 0.9181], ["Ga", 0.8136, 0.7173, 0.6953], ["Ga", 0.8004, 0.3125, 0.9365], ["Ga", 0.2818, 0.7094, 0.694], ["O", 0.0321, 0.8211, 0.9179], ["O", 0.2813, 0.8478, 0.6728], ["Ga", 0.6737, 0.9984, 0.9409], ["O", 0.6531, 0.8107, 0.9617], ["Ga", 0.9867, 0.1611, 0.9342], ["Ga", 0.8515, 0.4775, 0.6504], ["O", 0.9548, 0.9494, 0.6278], ["O", 0.2166, 0.7809, 0.7247], ["Ga", 0.3217, 0.411, 0.7639], ["O", 0.2371, 0.0519, 0.6746], ["O", 0.8955, 0.1414, 0.8558], ["O", 0.4349, 0.5311, 0.7344], ["O", 0.9074, 0.0028, 0.7577], ["Ga", 0.7354, 0.1224, 0.8373], ["O", 0.8339, 0.6773, 0.9589], ["O", 0.3049, 0.507, 0.9099], ["O", 0.1451, 0.5178, 0.823], ["O", 0.4919, 0.5146, 0.8612], ["O", 0.6464, 0.3249, 0.9596], ["Ga", 0.3418, 0.3948, 0.8818], ["Ga", 0.9926, 0.3604, 0.6966], ["O", 0.4954, 0.4894, 0.6277], ["Ga", 0.6832, 0.1657, 0.6507], ["O", 0.1505, 0.5281, 0.6808], ["Ga", 0.0433, 0.1049, 0.8465], ["Ga", 0.0905, 0.7728, 0.7828], ["O", 0.7295, 0.8122, 0.7241], ["Ga", 0.3599, 0.3227, 0.6484], ["O", 0.8461, 0.3213, 0.8309], ["O", 0.9439, 0.7999, 0.7896], ["O", 0.3023, 0.1382, 0.9614], ["Sn", 0.8037, 0.965, 0.6509], ["Ga", 0.3925, 0.4239, 0.7019], ["Ga", 0.1172, 0.4788, 0.9077], ["Ga", 0.527, 0.007, 0.8936], ["O", 0.7736, 0.785, 0.854], ["O", 0.8234, 0.1578, 0.9619], ["O", 0.2519, 0.7634, 0.7879], ["O", 0.2382, 0.302, 0.6792], ["O", 0.6411, 0.8319, 0.6246], ["Ga", 0.1704, 0.8905, 0.6985], ["O", 0.5021, 0.3769, 0.6796], ["Ga", 0.3565, 0.8555, 0.9449]]}, "structure_after_r2scan": {"lattice_angstrom": [[9.567, 5.524, 0.0], [-9.567, 5.524, 0.0], [0.0, 0.0, 47.629]], "sites_fractional": [["Ga", 0.0034, 0.5023, 0.59], ["Ga", 0.1714, 0.8389, 0.5876], ["Ga", 0.999, 0.9968, 0.5886], ["Ga", 0.1674, 0.3345, 0.5904], ["Ga", 0.3406, 0.669, 0.5902], ["Ga", 0.3379, 0.1694, 0.5889], ["Ga", 0.5008, 0.4976, 0.5894], ["Ga", 0.6671, 0.835, 0.5866], ["Ga", 0.5038, 0.0052, 0.5908], ["Ga", 0.6724, 0.3321, 0.5913], ["Ga", 0.8378, 0.6629, 0.5897], ["Ga", 0.8355, 0.1661, 0.5892], ["N", 0.1728, 0.6696, 0.5768], ["N", 0.339, 0.0045, 0.5751], ["N", 0.1674, 0.1665, 0.5768], ["N", 0.3367, 0.501, 0.5758], ["N", 0.4997, 0.8367, 0.5757], ["N", 0.5074, 0.3359, 0.5763], ["N", 0.6697, 0.6655, 0.5768], ["N", 0.8356, 0.0003, 0.5748], ["N", 0.6697, 0.1675, 0.5759], ["N", 0.8358, 0.4977, 0.5759], ["N", 0.9999, 0.8313, 0.575], ["N", 0.0013, 0.3346, 0.5761], ["Ga", 0.1676, 0.6667, 0.5352], ["Ga", 0.3349, 0.001, 0.5346], ["Ga", 0.1668, 0.167, 0.5352], ["Ga", 0.3336, 0.5001, 0.535], ["Ga", 0.4988, 0.8341, 0.5347], ["Ga", 0.5019, 0.334, 0.5351], ["Ga", 0.6673, 0.6659, 0.535], ["Ga", 0.834, 0.0008, 0.5342], ["Ga", 0.6668, 0.1669, 0.5351], ["Ga", 0.8334, 0.4991, 0.535], ["Ga", 0.9995, 0.8328, 0.5344], ["Ga", 0.0001, 0.3335, 0.5351], ["N", 0.0, 0.5, 0.5211], ["N", 0.1667, 0.8333, 0.5211], ["N", 0.0, 0.0, 0.5211], ["N", 0.1667, 0.3333, 0.5211], ["N", 0.3333, 0.6667, 0.5211], ["N", 0.3333, 0.1667, 0.5211], ["N", 0.5, 0.5, 0.5211], ["N", 0.6667, 0.8333, 0.5211], ["N", 0.5, 0.0, 0.5211], ["N", 0.6667, 0.3333, 0.5211], ["N", 0.8333, 0.6667, 0.5211], ["N", 0.8333, 0.1667, 0.5211], ["Ga", 0.0, 0.5, 0.48], ["Ga", 0.1667, 0.8333, 0.48], ["Ga", 0.0, 0.0, 0.48], ["Ga", 0.1667, 0.3333, 0.48], ["Ga", 0.3333, 0.6667, 0.48], ["Ga", 0.3333, 0.1667, 0.48], ["Ga", 0.5, 0.5, 0.48], ["Ga", 0.6667, 0.8333, 0.48], ["Ga", 0.5, 0.0, 0.48], ["Ga", 0.6667, 0.3333, 0.48], ["Ga", 0.8333, 0.6667, 0.48], ["Ga", 0.8333, 0.1667, 0.48], ["N", 0.1667, 0.6667, 0.4666], ["N", 0.3333, 1.0, 0.4666], ["N", 0.1667, 0.1667, 0.4666], ["N", 0.3333, 0.5, 0.4666], ["N", 0.5, 0.8333, 0.4666], ["N", 0.5, 0.3333, 0.4666], ["N", 0.6667, 0.6667, 0.4666], ["N", 0.8333, 1.0, 0.4666], ["N", 0.6667, 0.1667, 0.4666], ["N", 0.8333, 0.5, 0.4666], ["N", 0.0, 0.8333, 0.4666], ["N", 1.0, 0.3333, 0.4666], ["Ga", 0.1667, 0.6667, 0.4255], ["Ga", 0.3333, 1.0, 0.4255], ["Ga", 0.1667, 0.1667, 0.4255], ["Ga", 0.3333, 0.5, 0.4255], ["Ga", 0.5, 0.8333, 0.4255], ["Ga", 0.5, 0.3333, 0.4255], ["Ga", 0.6667, 0.6667, 0.4255], ["Ga", 0.8333, 1.0, 0.4255], ["Ga", 0.6667, 0.1667, 0.4255], ["Ga", 0.8333, 0.5, 0.4255], ["Ga", 0.0, 0.8333, 0.4255], ["Ga", 1.0, 0.3333, 0.4255], ["N", 0.0, 0.5, 0.4121], ["N", 0.1667, 0.8333, 0.4121], ["N", 0.0, 0.0, 0.4121], ["N", 0.1667, 0.3333, 0.4121], ["N", 0.3333, 0.6667, 0.4121], ["N", 0.3333, 0.1667, 0.4121], ["N", 0.5, 0.5, 0.4121], ["N", 0.6667, 0.8333, 0.4121], ["N", 0.5, 0.0, 0.4121], ["N", 0.6667, 0.3333, 0.4121], ["N", 0.8333, 0.6667, 0.4121], ["N", 0.8333, 0.1667, 0.4121], ["Ga", 0.0, 0.5, 0.371], ["Ga", 0.1667, 0.8333, 0.371], ["Ga", 0.0, 0.0, 0.371], ["Ga", 0.1667, 0.3333, 0.371], ["Ga", 0.3333, 0.6667, 0.371], ["Ga", 0.3333, 0.1667, 0.371], ["Ga", 0.5, 0.5, 0.371], ["Ga", 0.6667, 0.8333, 0.371], ["Ga", 0.5, 0.0, 0.371], ["Ga", 0.6667, 0.3333, 0.371], ["Ga", 0.8333, 0.6667, 0.371], ["Ga", 0.8333, 0.1667, 0.371], ["N", 0.1667, 0.6667, 0.3575], ["N", 0.3333, 1.0, 0.3575], ["N", 0.1667, 0.1667, 0.3575], ["N", 0.3333, 0.5, 0.3575], ["N", 0.5, 0.8333, 0.3575], ["N", 0.5, 0.3333, 0.3575], ["N", 0.6667, 0.6667, 0.3575], ["N", 0.8333, 1.0, 0.3575], ["N", 0.6667, 0.1667, 0.3575], ["N", 0.8333, 0.5, 0.3575], ["N", 0.0, 0.8333, 0.3575], ["N", 1.0, 0.3333, 0.3575], ["H", 0.3333, 1.0, 0.3361], ["H", 0.1667, 0.1667, 0.3361], ["H", 0.3333, 0.5, 0.3361], ["H", 0.5, 0.8333, 0.3361], ["H", 0.6667, 0.6667, 0.3361], ["H", 0.6667, 0.1667, 0.3361], ["H", 0.8333, 0.5, 0.3361], ["H", 0.0, 0.8333, 0.3361], ["H", 1.0, 0.3333, 0.3361], ["Ga", 0.9909, 0.4971, 0.9978], ["Ga", 0.1689, 0.8349, 0.0003], ["Ga", 0.9963, 0.9962, 0.0018], ["Ga", 0.1627, 0.3298, 0.9987], ["Ga", 0.3306, 0.6668, 0.9995], ["Ga", 0.3282, 0.1619, 0.9998], ["Ga", 0.499, 0.5006, 0.9988], ["Ga", 0.6611, 0.8302, 0.0011], ["Ga", 0.5025, 0.0015, 0.0016], ["Ga", 0.6612, 0.3324, 0.9985], ["Ga", 0.8327, 0.6673, 0.9987], ["Ga", 0.8312, 0.1672, 0.0003], ["N", 0.1619, 0.6631, 0.0121], ["N", 0.3348, 0.0007, 0.014], ["N", 0.1629, 0.1646, 0.0138], ["N", 0.3312, 0.4992, 0.0118], ["N", 0.4965, 0.8303, 0.0144], ["N", 0.4945, 0.3323, 0.0123], ["N", 0.6656, 0.665, 0.013], ["N", 0.829, 0.9982, 0.0135], ["N", 0.6669, 0.1704, 0.0137], ["N", 0.8271, 0.4995, 0.013], ["N", 0.9999, 0.8299, 0.0137], ["N", 0.9991, 0.335, 0.0124], ["Ga", 0.1656, 0.6657, 0.0538], ["Ga", 0.3335, 0.0004, 0.0547], ["Ga", 0.1666, 0.1669, 0.0545], ["Ga", 0.3331, 0.4998, 0.0537], ["Ga", 0.4994, 0.8327, 0.0549], ["Ga", 0.4996, 0.3333, 0.0538], ["Ga", 0.6669, 0.666, 0.0542], ["Ga", 0.8327, 0.0, 0.0546], ["Ga", 0.6669, 0.1679, 0.0545], ["Ga", 0.8325, 0.5, 0.0539], ["Ga", 0.9998, 0.8322, 0.0546], ["Ga", 0.0003, 0.3342, 0.0538], ["N", 0.0, 0.5, 0.068], ["N", 0.1667, 0.8333, 0.068], ["N", 0.0, 0.0, 0.068], ["N", 0.1667, 0.3333, 0.068], ["N", 0.3333, 0.6667, 0.068], ["N", 0.3333, 0.1667, 0.068], ["N", 0.5, 0.5, 0.068], ["N", 0.6667, 0.8333, 0.068], ["N", 0.5, 0.0, 0.068], ["N", 0.6667, 0.3333, 0.068], ["N", 0.8333, 0.6667, 0.068], ["N", 0.8333, 0.1667, 0.068], ["Ga", 0.0, 0.5, 0.1091], ["Ga", 0.1667, 0.8333, 0.1091], ["Ga", 0.0, 0.0, 0.1091], ["Ga", 0.1667, 0.3333, 0.1091], ["Ga", 0.3333, 0.6667, 0.1091], ["Ga", 0.3333, 0.1667, 0.1091], ["Ga", 0.5, 0.5, 0.1091], ["Ga", 0.6667, 0.8333, 0.1091], ["Ga", 0.5, 0.0, 0.1091], ["Ga", 0.6667, 0.3333, 0.1091], ["Ga", 0.8333, 0.6667, 0.1091], ["Ga", 0.8333, 0.1667, 0.1091], ["N", 0.1667, 0.6667, 0.1225], ["N", 0.3333, 1.0, 0.1225], ["N", 0.1667, 0.1667, 0.1225], ["N", 0.3333, 0.5, 0.1225], ["N", 0.5, 0.8333, 0.1225], ["N", 0.5, 0.3333, 0.1225], ["N", 0.6667, 0.6667, 0.1225], ["N", 0.8333, 1.0, 0.1225], ["N", 0.6667, 0.1667, 0.1225], ["N", 0.8333, 0.5, 0.1225], ["N", 0.0, 0.8333, 0.1225], ["N", 1.0, 0.3333, 0.1225], ["Ga", 0.1667, 0.6667, 0.1636], ["Ga", 0.3333, 1.0, 0.1636], ["Ga", 0.1667, 0.1667, 0.1636], ["Ga", 0.3333, 0.5, 0.1636], ["Ga", 0.5, 0.8333, 0.1636], ["Ga", 0.5, 0.3333, 0.1636], ["Ga", 0.6667, 0.6667, 0.1636], ["Ga", 0.8333, 1.0, 0.1636], ["Ga", 0.6667, 0.1667, 0.1636], ["Ga", 0.8333, 0.5, 0.1636], ["Ga", 0.0, 0.8333, 0.1636], ["Ga", 1.0, 0.3333, 0.1636], ["N", 0.0, 0.5, 0.177], ["N", 0.1667, 0.8333, 0.177], ["N", 0.0, 0.0, 0.177], ["N", 0.1667, 0.3333, 0.177], ["N", 0.3333, 0.6667, 0.177], ["N", 0.3333, 0.1667, 0.177], ["N", 0.5, 0.5, 0.177], ["N", 0.6667, 0.8333, 0.177], ["N", 0.5, 0.0, 0.177], ["N", 0.6667, 0.3333, 0.177], ["N", 0.8333, 0.6667, 0.177], ["N", 0.8333, 0.1667, 0.177], ["Ga", 0.0, 0.5, 0.2181], ["Ga", 0.1667, 0.8333, 0.2181], ["Ga", 0.0, 0.0, 0.2181], ["Ga", 0.1667, 0.3333, 0.2181], ["Ga", 0.3333, 0.6667, 0.2181], ["Ga", 0.3333, 0.1667, 0.2181], ["Ga", 0.5, 0.5, 0.2181], ["Ga", 0.6667, 0.8333, 0.2181], ["Ga", 0.5, 0.0, 0.2181], ["Ga", 0.6667, 0.3333, 0.2181], ["Ga", 0.8333, 0.6667, 0.2181], ["Ga", 0.8333, 0.1667, 0.2181], ["N", 0.1667, 0.6667, 0.2316], ["N", 0.3333, 1.0, 0.2316], ["N", 0.1667, 0.1667, 0.2316], ["N", 0.3333, 0.5, 0.2316], ["N", 0.5, 0.8333, 0.2316], ["N", 0.5, 0.3333, 0.2316], ["N", 0.6667, 0.6667, 0.2316], ["N", 0.8333, 1.0, 0.2316], ["N", 0.6667, 0.1667, 0.2316], ["N", 0.8333, 0.5, 0.2316], ["N", 0.0, 0.8333, 0.2316], ["N", 1.0, 0.3333, 0.2316], ["H", 0.3333, 1.0, 0.253], ["H", 0.1667, 0.1667, 0.253], ["H", 0.3333, 0.5, 0.253], ["H", 0.5, 0.8333, 0.253], ["H", 0.6667, 0.6667, 0.253], ["H", 0.6667, 0.1667, 0.253], ["H", 0.8333, 0.5, 0.253], ["H", 0.0, 0.8333, 0.253], ["H", 1.0, 0.3333, 0.253], ["Ga", 0.1026, 0.6279, 0.8474], ["O", 0.0573, 0.2228, 0.8145], ["O", 0.7792, 0.4768, 0.9178], ["O", 0.8179, 0.5572, 0.6844], ["Sn", 0.7027, 0.1943, 0.7606], ["Ga", 0.5958, 0.8759, 0.789], ["O", 0.3443, 0.9509, 0.9111], ["O", 0.4872, 0.8151, 0.7567], ["Ga", 0.8879, 0.0661, 0.7202], ["O", 0.8279, 0.992, 0.9239], ["Ga", 0.638, 0.6706, 0.8756], ["O", 0.655, 0.6835, 0.9137], ["Ga", 0.2856, 0.2777, 0.9398], ["O", 0.2433, 0.9724, 0.7675], ["O", 0.0452, 0.2521, 0.7133], ["O", 0.4824, 0.7537, 0.8164], ["O", 0.8641, 0.3378, 0.672], ["O", 0.5447, 0.1345, 0.6826], ["O", 0.0036, 0.8218, 0.6804], ["O", 0.9699, 0.32, 0.9203], ["Ga", 0.0045, 0.8255, 0.6422], ["Ga", 0.606, 0.4347, 0.9346], ["Ga", 0.2522, 0.1223, 0.7492], ["Ga", 0.8168, 0.8343, 0.9417], ["Sn", 0.8155, 0.4739, 0.8077], ["O", 0.8578, 0.6854, 0.7333], ["O", 0.505, 0.0647, 0.7403], ["O", 0.6655, 0.1421, 0.9173], ["O", 0.1574, 0.3098, 0.96], ["O", 0.0578, 0.475, 0.8708], ["O", 0.5005, 0.5062, 0.9584], ["O", 0.2159, 0.7961, 0.8619], ["O", 0.7392, 0.0911, 0.7284], ["O", 0.4744, 0.6046, 0.6884], ["O", 0.3665, 0.1869, 0.6272], ["Ga", 0.0422, 0.4742, 0.7616], ["O", 0.17, 0.2826, 0.8652], ["O", 0.3425, 0.6889, 0.9599], ["Ga", 0.3077, 0.6317, 0.8003], ["O", 0.1961, 0.8584, 0.9615], ["Ga", 0.5406, 0.2575, 0.7081], ["O", 0.2044, 0.2462, 0.7655], ["O", 0.873, 0.6519, 0.628], ["O", 0.6714, 0.3164, 0.7858], ["O", 0.1275, 0.0309, 0.7205], ["O", 0.2229, 0.5209, 0.7663], ["Ga", 0.1367, 0.9842, 0.9426], ["O", 0.5042, 0.0365, 0.6291], ["O", 0.7045, 0.3375, 0.7292], ["O", 0.3524, 0.6534, 0.6304], ["O", 0.1313, 0.134, 0.9207], ["Ga", 0.5829, 0.6386, 0.8138], ["O", 0.9718, 0.5781, 0.7778], ["O", 0.4006, 0.2639, 0.7289], ["O", 0.9436, 0.4874, 0.9603], ["O", 0.7083, 0.3349, 0.6301], ["O", 0.9519, 0.6405, 0.8337], ["Ga", 0.1676, 0.815, 0.8961], ["O", 0.717, 0.5805, 0.8129], ["O", 0.998, 0.4931, 0.7248], ["O", 0.5129, 0.8515, 0.9175], ["O", 0.689, 0.023, 0.6726], ["Ga", 0.5364, 0.7274, 0.7257], ["O", 0.0131, 0.9406, 0.8447], ["O", 0.1749, 0.8901, 0.6245], ["O", 0.9826, 0.9684, 0.9634], ["Sn", 0.5354, 0.6694, 0.6501], ["O", 0.6931, 0.7801, 0.7849], ["Ga", 0.9445, 0.6267, 0.9356], ["Ga", 0.176, 0.5039, 0.6429], ["Ga", 0.3573, 0.8899, 0.7544], ["O", 0.4671, 0.8192, 0.7028], ["Ga", 0.0292, 0.3453, 0.8412], ["O", 0.8163, 0.1356, 0.6273], ["O", 0.5165, 0.987, 0.9637], ["O", 0.6839, 0.0642, 0.7969], ["Ga", 0.138, 0.15, 0.6901], ["Ga", 0.3396, 0.014, 0.647], ["O", 0.5751, 0.0541, 0.8572], ["Ga", 0.0177, 0.1845, 0.7776], ["Ga", 0.8441, 0.5171, 0.7211], ["O", 0.4058, 0.5086, 0.8006], ["O", 0.1711, 0.3498, 0.6284], ["O", 0.9432, 0.0364, 0.6838], ["O", 0.9246, 0.2844, 0.7681], ["Ga", 0.5814, 0.014, 0.7045], ["O", 0.7367, 0.7696, 0.666], ["O", 0.4313, 0.3525, 0.9133], ["Sn", 0.4771, 0.6612, 0.9348], ["Ga", 0.889, 0.7747, 0.8272], ["Ga", 0.8347, 0.8158, 0.7591], ["O", 0.0249, 0.5198, 0.629], ["O", 0.1112, 0.6467, 0.9175], ["Ga", 0.822, 0.7329, 0.6962], ["Ga", 0.8005, 0.3174, 0.9365], ["Ga", 0.2774, 0.7273, 0.6941], ["O", 0.0297, 0.828, 0.9175], ["O", 0.2731, 0.8573, 0.6717], ["Ga", 0.6729, 0.0045, 0.9403], ["O", 0.653, 0.8163, 0.9615], ["Ga", 0.9859, 0.169, 0.9342], ["Ga", 0.8555, 0.4852, 0.6509], ["O", 0.958, 0.9565, 0.6271], ["O", 0.2225, 0.8037, 0.7243], ["Ga", 0.333, 0.4349, 0.7667], ["O", 0.2516, 0.0761, 0.674], ["O", 0.889, 0.1521, 0.8552], ["O", 0.4544, 0.5344, 0.7378], ["O", 0.9233, 0.021, 0.7565], ["Ga", 0.7333, 0.139, 0.8362], ["O", 0.8335, 0.683, 0.9588], ["O", 0.3042, 0.5143, 0.91], ["O", 0.1476, 0.5294, 0.8218], ["O", 0.484, 0.5257, 0.8619], ["O", 0.6443, 0.3244, 0.9598], ["Ga", 0.3361, 0.3987, 0.8819], ["Ga", 0.0077, 0.3799, 0.6967], ["O", 0.4977, 0.4933, 0.6296], ["Ga", 0.6863, 0.1701, 0.651], ["O", 0.173, 0.5423, 0.681], ["Ga", 0.0314, 0.1091, 0.8471], ["Ga", 0.1022, 0.7879, 0.7815], ["O", 0.7349, 0.8199, 0.7235], ["Ga", 0.3983, 0.3238, 0.652], ["O", 0.8493, 0.335, 0.8295], ["O", 0.9575, 0.8189, 0.7887], ["O", 0.3004, 0.1436, 0.9612], ["Sn", 0.8115, 0.9747, 0.6505], ["Ga", 0.418, 0.4267, 0.7052], ["Ga", 0.1159, 0.486, 0.907], ["Ga", 0.5252, 0.017, 0.8928], ["O", 0.7211, 0.7629, 0.8446], ["O", 0.8231, 0.1644, 0.9615], ["O", 0.2588, 0.7707, 0.7864], ["O", 0.2713, 0.3288, 0.6788], ["O", 0.6432, 0.836, 0.625], ["Ga", 0.1773, 0.9155, 0.6984], ["O", 0.5287, 0.3804, 0.6818], ["Ga", 0.3563, 0.862, 0.9444]]}, "definitions": "The barrier for holes is the channel's valence edge less the insulator's, and that for electrons is the insulator's conduction edge less the channel's. By our own rule, the glass's valence edge passes over one filled level for every 20 anions, which in oxides usually puts it 0.2 to 0.7 eV under the highest, and with nitrogen can put it further. Its conduction edge passes over up to as many empty levels that are spread over fewer than ten atoms.", "run_times": ["r²SCAN and HSE06 on the channel's crystal (4 atoms): 11 s on 16 vCPUs (Intel Xeon).", "melt, quench and vibrations of the glass with PET-MAD, 6 runs (125 atoms): 1,411 to 2,891 s each on 4 vCPUs (AMD EPYC, Intel Xeon).", "r²SCAN relaxation of the glass in the DFT code, 6 runs (125 atoms): 175 to 700 s each on 16 vCPUs (Intel Xeon).", "levels of the glass in the DFT code, once with HSE06 and twice with dielectric-dependent PBE0, 6 runs (125 atoms): 685 to 1,066 s each on 16 vCPUs (Intel Xeon).", "melt and quench of the insulator on the channel with PET-MAD, 10 runs (307 atoms): 1,466 to 2,590 s each on 16 vCPUs (AMD EPYC).", "r²SCAN relaxation of the stack in the DFT code, 10 runs (397 atoms): 302 to 937 s each on 16 vCPUs (AMD EPYC, Intel Xeon)."]}